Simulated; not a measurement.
{"formula": "La2MgZn6", "space_group": "P-3m1", "property": "optical response and colour of a metal", "method": {"name": "r²SCAN", "program": "dft", "known_error": "In our tests on 21 metals, its reflectance near 633 nm missed the measured one by 4 percentage points in the median, but by 19 to 28 in copper, TiN and AuAl₂, and in an earlier test by 38 in VN."}, "notes": ["The spectrum is that of independent particles, without local fields or spin–orbit coupling. The free electrons' damping isn't calculated, but taken as 0.1 eV. The transitions between bands are smeared by 0.1 eV, and their lifetimes, which would smooth peaks and dips, are left out.", "A reflectance is a flat surface's at normal incidence, and the colour is that of its mirror reflection in daylight. They and ε are means over polarisations. The film is free-standing and has that mean ε, and the sunlight is AM1.5G. The sphere is far smaller than the wavelength, and a value for a range is a mean over photon energy.", "r²SCAN misplaces the f levels of La, so the transitions from or to them are unreliable.", "The lowest plasmon is taken as the first energy at which ε₁ rises through zero with an ε₂ under 2, or under 5 if that zero is sharp. The strongest peak of energy loss can lie far higher. Over 8 eV ε₁ often grazes zero, so the plasmon can be many eV wide, and another zero could have counted. Its energy hasn't been tested against measurement."], "values": {"unscreened_plasma_energy_of_free_electrons_eV": 4.48, "polarisation_of_plasmon_and_onset": "none, as they are those of the mean ε", "lowest_plasmon_eV": 12.06, "interband_onset_eV": null, "reflectance_percent": {"450 nm": 64, "550 nm": 63, "633 nm": 65, "650 nm": 66}, "permittivity_at_633_nm": {"ε1": -11, "ε2": 19}, "interband_ε2": {"0.5 eV": 92, "0.75 eV": 53, "1 eV": 41, "1.25 eV": 34, "1.5 eV": 29, "2 eV": 18, "3 eV": 8.9, "5 eV": 5.1}, "plasmonic_quality_−ε1/ε2_at_633_nm": 0.57, "colour_CIELAB": {"L*": 84, "a*": 0, "b*": 0, "C*": 0}, "sunlight_absorbed_by_an_opaque_piece_percent": 32, "daylight_through_a_10_nm_film_percent": 23, "width_of_hyperbolic_range_eV": 0.0, "absorption_of_a_small_sphere_in_water_um2_per_um3": {"400 to 700 nm": 17, "700 to 1350 nm": 4.2}, "mean_interband_ε2_from_800_to_2500_nm": 46}, "structure": {"cell": {"a": 5.983, "c": 5.967}, "sites": [["La", "2d", "1/3", "2/3", 0.1576], ["Mg", "1a", 0, 0, 0], ["Zn", "6i", 0.1814, 0.8186, 0.6492]], "relaxed_in": "r²SCAN", "starting_structure": "a calculated one from the Alexandria database"}, "ground_state": {"method": "r²SCAN", "program": "dft", "energy_above_hull_meV_per_atom": 74, "magnetic_order": "none"}, "notes_on_the_results": {"notes": ["The free electrons' plasma energy is 4.48 eV (4.4 across c and 4.5 along c). With the transitions between bands, the lowest plasmon lies at 12.06 eV, where the mean ε₁ rises through zero and ε₂, with the free electrons' part, is 0.46.", "Up to 8 eV, the mean ε₂ of the transitions between bands has a local peak of 10 at 4.0 eV. It is already over 1 at 0.3 eV, the lowest energy that is looked at, so no onset is given. A clear window, in which it stays under 1 just above the plasmon, is looked for only where the plasmon lies under 5 eV.", "At 633 nm, by axis, ε is −14 + 21i across c and −4.7 + 14i along c. Depending on the polarisation, it reflects 69% across c and 56% along c, a contrast of 13 points.", "Between 0.5 and 5 eV, a small sphere of it in water absorbs with its most prominent peak at 3.36 eV, where its cross-section for each volume is 54 μm² per μm³ and ε is −4.0 + 6.0i for the polarisation that absorbs most. By 5 eV that cross-section has risen further, to 103. The sphere's plasmon needs ε₁ near −3.5 and a small ε₂."]}, "run_times": {"this_property": ["r²SCAN single point with independent-particle optics (9 atoms, 486 k-points, 133 bands, k·p interpolation between the k-points): 81 s on 4 vCPUs (AMD EPYC)."]}}